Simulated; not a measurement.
{"formula": "Pt2PdAl", "space_group": "Fmmm", "property": "surface energy and work function", "of": {"face": "(0 1 0)", "terminations": ["Pd2Al2, with Pt at 1.58 Å beneath it as cut", "Pt, with 2 Pt at 0.35 Å beneath it as cut"]}, "method": {"name": "r²SCAN on a slab", "program": "dft", "known_error": "In our r²SCAN tests, work functions were 0.2 eV too low on average and up to 0.7 (37 faces of 16 crystals), and five elements' mean surface energies within 21% of measurement; compounds' are untested."}, "notes": ["The surface stress is rough: in our test on one face of a metal, it went from 0.8 to 1.9 N/m with the mesh and the thickness.", "The cut breaks 26.3 Pt–Al (2.52 to 3.04 Å) and 26.3 Pt–Pd (2.75 to 2.79 Å) bonds per nm², for the two new faces together.", "The slab's two sides differ, so its energy and stress are their means, and any pair of numbers is in the order of the terminations.", "The slab is bare and stoichiometric. A learned potential (PET-OMat) chose its cut and starting positions, from which r²SCAN relaxed it, with its middle held. A reconstruction may have been missed, and no other thickness was tried.", "The values leave out spin–orbit coupling."], "values": {"mean_surface_energy_J_per_m2": 1.93, "work_function_eV": [4.69, 5.35], "mean_tensile_surface_stress_averaged_over_directions_N_per_m": 2.1, "outer_atoms_move_out_from_slab_middle_A": [{"Pd": 0.08, "Al": -0.22}, {"Pt": -0.2}]}, "structure": {"cell": {"a": 7.648, "b": 7.71, "c": 7.958}, "sites": [["Pt", "8f", 0.25, 0.25, 0.25], ["Pt", "8h", 0, 0.2044, 0], ["Pd", "8g", 0.2987, 0, 0], ["Al", "8i", 0, 0, 0.2477]], "relaxed_in": "r²SCAN", "starting_structure": "a calculated one from the Alexandria database", "slab": {"atoms": 24, "thickness_A": 11.6, "surface_cell": {"a": 5.52, "b": 5.52, "gamma": 92.3}}}, "ground_state": {"method": "r²SCAN", "program": "dft", "energy_above_hull_meV_per_atom": 3, "magnetic_order": "none"}, "notes_on_the_results": {"notes": ["Another cut of this face gives 2.06 J/m²."]}, "run_times": {"this_property": ["The learned potential PET-OMat, first guess at the structure, which DFT may not use (8 atoms): 9 s on 4 vCPUs (AMD EPYC).", "The learned potential PET-OMat, screening and relaxations of candidate slabs, 3 runs (at most 112 atoms): from 26 s (1 face) to 3.5 min (12 faces) on 16 vCPUs, summing to 4.8 min.", "r²SCAN relaxation in a fixed cell, 6 runs (24 atoms, 49 k-points, cell with vacuum): from 35 s (4 steps) to 80 s (5 steps) on 16 vCPUs (Intel Xeon), summing to 5.8 min.", "r²SCAN single point, 9 runs: from 21 s (8 atoms, 1,700 k-points) to 65 s (24 atoms, 100 k-points, cell with vacuum) on 16 vCPUs (Intel Xeon), summing to 6.6 min.", "Together these used 4.6 vCPU-hours.", "These runs were for 6 cuts of its faces together."]}}